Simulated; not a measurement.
{"formula": "LaBr2F", "space_group": "P6_3/mmc", "property": "effective masses", "method": {"name": "r²SCAN+rVV10 without spin–orbit coupling or phonons, as the bare bands' conductivity masses, averaged over each edge's carriers at 300 K", "program": "The DFT code and BoltzTraP2 26.3.1"}, "notes": ["A carrier's mass is the harmonic mean over directions.", "The distance to the next band is the least at one k-point, among the states within 0.1 eV of the edge.", "A density-of-states mass gives the effective density of states at 300 K, and can lie under the conductivity mass where a band isn't parabolic.", "Values are capped at 50 mₑ. A heavier mass is only rough, and the interpolation's noise can make it far too light.", "The remaining notes are on the crystal's structure and ground state.", "The gap of a halide in r²SCAN+rVV10 is typically 25 to 35% too narrow, by our tests."], "caution": "Some of these results are doubtful; see the notes after them.", "structure": {"cell": {"a": 4.202, "c": 13.969}, "sites": [["La", "2b", 0, 0, 0.25], ["Br", "4f", "1/3", "2/3", 0.6094], ["F", "2c", "1/3", "2/3", 0.25]], "relaxed_in": "r²SCAN+rVV10", "starting_structure": "a calculated one, made by putting other elements into a structure from the Materials Project or the Crystallography Open Database and relaxing it with the learned potential PET-OMat"}, "values": {"electron_mass_mₑ": "over 50", "electron_masses_by_direction_mₑ": {"in the ab plane": "over 50", "along c": "over 50"}, "electron_density_of_states_mass_mₑ": 32, "effective_density_of_conduction_states_at_300_K_per_cm3": 4.6e+21, "conduction_bottom_at": "Γ", "distance_to_the_next_conduction_band_eV": 0.0, "hole_mass_mₑ": 1.1, "hole_masses_by_direction_mₑ": {"in the ab plane": 2.7, "along c": 0.53}, "hole_density_of_states_mass_mₑ": 1.5, "effective_density_of_valence_states_at_300_K_per_cm3": 4.6e+19, "valence_top_at": "Γ", "distance_to_the_next_valence_band_eV": 0.2}, "ground_state": {"method": "r²SCAN+rVV10", "program": "dft", "energy_above_hull_meV_per_atom": 3, "magnetic_order": "none"}, "notes_on_the_results": {"notes": ["Electrons, whose edge lies at Γ: 70 mₑ in the ab plane and 310 along c, with a harmonic mean of 94. Their density-of-states mass, with all bands and valleys, is 32.4 mₑ. At the edge's own wavevector, the next band lies 0.03 eV higher. Among the states within 0.1 eV of the edge, that vertical distance falls to zero.", "With spin–orbit coupling the conduction bottom is at H, so the electrons' masses may differ from these."], "on_the_method": {"known_error": "We have no test on bands as narrow as its electrons', whose masses depend strongly on the functional, and whose real carriers often hop as small polarons, while in our tests the holes' masses of nine semiconductors were 13% off HSE06's."}}, "run_times": {"this_property": ["r²SCAN+rVV10 single point with band energies, 5 runs (8 atoms, 72 k-points): from 6 s (bands at 3 k-points) to 12 s (bands at 83 k-points) on 4 vCPUs (Intel Xeon), summing to 42 s.", "r²SCAN+rVV10 single point with band energies, 2 runs (8 atoms, 72 k-points, bands at 320 k-points): 5 to 8 s each on 16 vCPUs.", "BoltzTraP2, band interpolation and Boltzmann transport (8 atoms, 18 bands, 158 irreducible k-points): 34 s on 4 vCPUs (Intel Xeon).", "Together these used 8.5 vCPU-minutes."]}}